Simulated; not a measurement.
{"formula": "Hf4Cu2S", "space_group": "C2/m", "property": "electric field gradients and quadrupole couplings", "method": {"name": "r²SCAN", "program": "dft", "known_error": "In our tests on 74 crystals, 83 quadrupole couplings of various elements lay typically 10% from the measured ones, and within 25% four times in five, though small ones can be far off."}, "notes": ["The gradients are for atoms at rest. Vzz is the tensor's principal value of largest size. A coupling is the size of eQVzz/h, for the isotope's tabulated quadrupole moment Q (Stone, IAEA, INDC(NDS)-0833, 2021). A site's number counts its element's sites in the structure's order.", "Spin–orbit coupling is left out, which can move the gradients at and beside Hf. In our tests it moved some heavy elements' by next to nothing, and Bi's in Bi₂Se₃ by over half."], "caution": "Some of these results are doubtful; see the notes after them.", "values": {"sites": {"Hf1": {"Vzz_1e21_V_per_m2": -6.43, "asymmetry": 0.05, "isotope": "177Hf", "quadrupole_coupling_size_MHz": 524, "highest_NQR_line_MHz": 112}, "Hf2": {"Vzz_1e21_V_per_m2": -2.3, "asymmetry": 0.45, "isotope": "177Hf", "quadrupole_coupling_size_MHz": 187, "highest_NQR_line_MHz": 39.3}, "Cu": {"Vzz_1e21_V_per_m2": -4.27, "asymmetry": 0.3, "Vzz_axis": "at 14° to its shortest bond (to Cu)", "isotope": "63Cu", "quadrupole_coupling_size_MHz": 22.7, "highest_NQR_line_MHz": 11.5}, "S": {"Vzz_1e21_V_per_m2": -1.25, "asymmetry": 0.37, "isotope": "33S", "quadrupole_coupling_size_MHz": 2.09, "highest_NQR_line_MHz": 1.07}}}, "structure": {"cell": {"a": 11.043, "b": 3.569, "c": 7.776, "beta": 124.45}, "sites": [["Hf", "4i", 0.0916, 0, 0.3817], ["Hf", "4i", 0.3181, 0, 0.9069], ["Cu", "4i", 0.3815, 0, 0.332], ["S", "2a", 0, 0, 0]], "relaxed_in": "r²SCAN", "starting_structure": "a calculated one from the Alexandria database"}, "ground_state": {"method": "r²SCAN", "program": "dft", "energy_above_hull_meV_per_atom": 69, "magnetic_order": "none"}, "notes_on_the_results": {"notes": ["By Löwdin's projections, Cu's d orbitals hold 9.59 electrons, and dxy + dx²−y² − (dxz + dyz)/2 − dz² is −0.01, with z along the axis of Vzz. These counts move charge from anions to cations, so they compare only between sites with like neighbours, and to about 0.03 electron. A positive imbalance makes Vzz more positive, but uneven p orbitals, which aren't counted, often outweigh it.", "At Hf1, Hf2 and S, a coarser mesh of k-points may change the gradient by up to a quarter, or by 0.04 × 10²¹ V/m² where it is small."]}, "run_times": {"this_property": ["r²SCAN single point with electric field gradients, 2 runs (7 atoms): 28 s (1,512 k-points) and 54 s (3,267 k-points) on 16 vCPUs (AMD EPYC).", "r²SCAN single point (7 atoms, 756 k-points): 23 s on 16 vCPUs (AMD EPYC).", "Together these used 28 vCPU-minutes."]}}